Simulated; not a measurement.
{"material": "amorphous Zn₅₆Ga₄₄ oxide", "family": "amorphous oxide semiconductors", "design": {"base": "Zn", "second": "Ga", "second_percent": 44, "third": null, "third_percent": 0, "fourth": null, "fourth_percent": 0}, "nominal_atomic_percent": {"Ga": 19.82, "O": 54.95, "Zn": 25.23}, "method": "One cell of this glass, which learned potentials quenched from the melt and DFT then relaxed. One cell's values scatter about the glass's. Springs kept the hot anions from pairing. So fast a quench leaves more disorder than a real glass has, and the composition may really crystallise or unmix. VASP then calculated the cells in r²SCAN+rVV10 at one k-point, without spin. A cell counts as relaxed if no force is over 0.15 eV/Å. A learned potential proposes how the ions follow a strain or a field, and directions in which it slides are pinned. That can leave one cell's modulus a fifth too high. The moduli are Voigt's averages, an upper bound. Neighbours are counted within 1.32 times the cation's usual distance to its three nearest anions, and their means are over the cations. The mean bond length averages each kind of bond's median. The formation energy is from the elements' crystals and molecules, whose runs had their own cutoff and k-meshes, with no correction. The electrons' responses are plain r²SCAN's. The spectrum is of independent electrons on a finer mesh, with the empty bands raised by HSE06's shift. Tauc's line is fitted where α is 30,000 to 200,000 per cm, and no gap is given where it ends well below the cells' lowest transitions. The index is at 633 nm, from ε∞ in a finite field, with that spectrum's dispersion.", "check_against_measurements": {"summary": "Against measurements on dense films and bulk glasses of oxides and oxynitrides, this method's mean error, and its root-mean-square error in a change, were: density 1% low and 5% (45 cases); Young's modulus 18% low and 21% (29 cases); index 1% high and 3% (34 cases); dielectric constant κ 3% low and 37% (76 cases); Tauc gap 13% low and 23% (31 cases, and 1 with no value). Over amorphous materials of all sorts, they were 1% high and 2% for 50 bond lengths, and 1% high and 13% for 53 coordination numbers. No formation energy or thermal conductivity was compared.", "properties": {"density": {"bar": "met", "least_change_taken_as_resolved": "12%"}, "Young's modulus": {"bar": "missed, with an error in a change of 21% (23% among films), against a bar of 11% and 64% for predicting no change", "least_change_taken_as_resolved": "26%"}, "refractive index": {"bar": "missed, with an error in a change of 4.1% among films, against a bar of 3.5% and 19% for predicting no change", "least_change_taken_as_resolved": "7%"}, "dielectric constant κ": {"bar": "missed, with an error in a change of 37% (45% among films), against a bar of 15% and 90% for predicting no change", "least_change_taken_as_resolved": "57%"}, "mean bond length": {"bar": "missed, with an error in a change of 2.7% among films, against a bar of 2% and 22% for predicting no change", "least_change_taken_as_resolved": "4%"}, "mean coordination number": {"bar": "missed, with an error in a change of 13% (15% among films), against a bar of 10% and 69% for predicting no change", "least_change_taken_as_resolved": "17%"}}}, "atoms_in_the_cell": {"Ga": 20, "O": 55, "Zn": 25}, "density_g_per_cm3": 5.478, "youngs_modulus_gpa": 106.479, "mean_coordination": 4.4, "mean_bond_length_angstrom": 1.939, "formation_energy_ev_per_atom": -1.796, "bulk_modulus_gpa": 104.243, "shear_modulus_gpa": 40.037, "failures": [], "structure_from_the_learned_potential": {"cubic_cell_side_angstrom": 10.616, "positions_angstrom": {"Ga": [[1.585, 2.803, 8.731], [1.826, 9.311, 5.355], [0.301, 9.431, 0.586], [9.694, 1.945, 3.919], [4.608, 9.526, 4.966], [4.011, 7.559, 7.483], [1.708, 5.757, 9.256], [8.832, 4.93, 3.872], [7.752, 6.996, 1.277], [8.851, 3.242, 8.918], [2.43, 5.659, 1.813], [7.511, 8.634, 3.562], [4.39, 2.055, 5.333], [6.913, 8.68, 7.986], [0.306, 1.448, 6.725], [9.488, 7.134, 8.922], [9.448, 9.298, 6.168], [2.948, 0.958, 0.206], [2.963, 6.421, 4.516], [5.44, 4.888, 0.702]], "O": [[6.348, 4.288, 2.196], [6.077, 3.955, 9.892], [7.369, 5.029, 5.024], [4.999, 6.015, 7.636], [7.942, 4.362, 7.758], [2.473, 9.438, 7.074], [5.415, 1.944, 3.755], [7.728, 1.716, 8.809], [4.66, 0.376, 6.095], [8.089, 8.781, 1.77], [4.134, 7.827, 5.55], [5.091, 8.865, 8.244], [4.34, 0.837, 9.533], [1.445, 5.375, 3.341], [2.304, 5.325, 6.029], [9.749, 0.27, 0.372], [6.114, 9.8, 3.938], [7.581, 9.618, 6.543], [0.282, 10.339, 5.247], [9.928, 5.655, 5.188], [2.894, 2.603, 4.41], [6.561, 7.143, 3.016], [2.63, 4.274, 8.71], [9.147, 6.092, 2.428], [9.023, 3.358, 2.975], [0.147, 2.575, 5.268], [9.09, 8.476, 4.469], [7.969, 2.022, 5.544], [4.776, 9.541, 1.275], [1.455, 7.599, 4.849], [0.536, 8.692, 2.268], [6.717, 1.4, 1.004], [1.571, 2.098, 10.409], [6.024, 6.65, 0.438], [0.044, 5.758, 8.415], [8.74, 6.379, 10.448], [10.453, 8.606, 9.642], [9.759, 0.168, 7.462], [7.316, 9.574, 9.562], [2.978, 9.974, 3.976], [10.278, 7.966, 7.133], [7.806, 7.049, 7.95], [3.554, 1.554, 1.819], [5.046, 3.167, 6.612], [2.089, 9.937, 0.434], [3.278, 7.233, 2.474], [9.266, 3.393, 0.165], [10.443, 2.753, 8.136], [0.437, 1.304, 2.683], [1.208, 5.754, 0.428], [2.062, 1.59, 7.405], [3.725, 4.508, 1.248], [2.529, 7.255, 8.586], [4.177, 5.094, 4.072], [8.598, 0.521, 3.272]], "Zn": [[5.251, 0.637, 2.163], [8.934, 0.021, 9.248], [9.976, 5.189, 0.764], [1.506, 3.954, 4.808], [4.227, 3.413, 2.876], [5.074, 7.711, 1.815], [8.504, 5.841, 6.516], [7.674, 3.061, 1.525], [3.811, 4.58, 7.113], [7.795, 0.896, 7.051], [0.673, 6.319, 6.493], [6.984, 0.969, 4.289], [0.026, 7.036, 3.543], [3.581, 0.325, 7.735], [10.187, 9.959, 3.352], [5.96, 5.488, 3.815], [7.987, 10.607, 1.255], [6.903, 3.518, 6.232], [1.208, 8.702, 8.291], [2.248, 1.204, 3.26], [10.583, 1.998, 0.885], [5.366, 9.676, 10.075], [6.502, 5.453, 8.668], [6.002, 2.018, 9.787], [2.661, 9.052, 2.121]]}}, "structure_relaxed_by_dft": {"cubic_cell_side_angstrom": 10.582, "positions_angstrom": {"Ga": [[1.602, 2.783, 8.705], [1.825, 9.284, 5.329], [0.286, 9.4, 0.591], [9.617, 1.935, 3.954], [4.599, 9.493, 4.934], [3.967, 7.556, 7.453], [1.703, 5.729, 9.23], [8.812, 4.916, 3.844], [7.713, 6.969, 1.257], [8.837, 3.24, 8.886], [2.41, 5.628, 1.809], [7.504, 8.621, 3.531], [4.369, 2.058, 5.335], [6.864, 8.665, 7.938], [0.328, 1.419, 6.703], [9.446, 7.101, 8.876], [9.417, 9.26, 6.141], [2.939, 0.961, 0.215], [2.969, 6.405, 4.496], [5.414, 4.877, 0.68]], "O": [[6.356, 4.309, 2.168], [6.059, 3.945, 9.839], [7.352, 5.013, 5.006], [4.99, 6.03, 7.615], [7.933, 4.361, 7.723], [2.483, 9.376, 7.052], [5.403, 1.968, 3.754], [7.706, 1.706, 8.779], [4.677, 0.367, 6.074], [8.077, 8.755, 1.736], [4.131, 7.789, 5.511], [5.041, 8.883, 8.205], [4.338, 0.839, 9.517], [1.422, 5.333, 3.33], [2.319, 5.323, 6.021], [9.713, 0.285, 0.385], [6.081, 9.78, 3.874], [7.538, 9.596, 6.48], [0.285, 10.326, 5.239], [9.916, 5.625, 5.166], [2.864, 2.595, 4.429], [6.546, 7.122, 3.002], [2.653, 4.257, 8.691], [9.117, 6.084, 2.407], [9.008, 3.34, 2.949], [0.145, 2.578, 5.27], [9.082, 8.438, 4.442], [7.991, 2.01, 5.508], [4.732, 9.498, 1.283], [1.447, 7.572, 4.832], [0.552, 8.655, 2.267], [6.67, 1.399, 1.006], [1.564, 2.11, 10.4], [5.977, 6.651, 0.408], [0.037, 5.708, 8.383], [8.677, 6.329, 10.384], [10.378, 8.589, 9.61], [9.73, 0.144, 7.449], [7.285, 9.533, 9.524], [2.972, 9.951, 3.953], [10.244, 7.926, 7.111], [7.763, 7.036, 7.898], [3.536, 1.548, 1.84], [5.058, 3.151, 6.616], [2.077, 9.896, 0.396], [3.256, 7.201, 2.488], [9.233, 3.38, 0.17], [10.428, 2.726, 8.107], [0.413, 1.28, 2.702], [1.185, 5.757, 0.432], [2.09, 1.552, 7.391], [3.702, 4.476, 1.226], [2.51, 7.247, 8.592], [4.165, 5.055, 4.053], [8.546, 0.494, 3.268]], "Zn": [[5.232, 0.62, 2.183], [8.916, 0.004, 9.228], [9.931, 5.171, 0.764], [1.474, 3.955, 4.812], [4.196, 3.39, 2.863], [5.044, 7.672, 1.828], [8.478, 5.839, 6.475], [7.649, 3.047, 1.513], [3.829, 4.572, 7.097], [7.768, 0.894, 7.032], [0.683, 6.292, 6.477], [6.944, 0.963, 4.293], [0.026, 7.021, 3.526], [3.619, 0.285, 7.728], [10.175, 9.948, 3.332], [5.945, 5.462, 3.798], [7.952, 0.008, 1.254], [6.908, 3.506, 6.218], [1.191, 8.693, 8.278], [2.221, 1.21, 3.274], [10.544, 2.012, 0.913], [5.347, 9.634, 10.058], [6.499, 5.464, 8.646], [5.981, 2.014, 9.744], [2.666, 9.03, 2.092]]}}, "run_times": ["melt and quench on the learned potential PET-MAD-S 1.6 (with VASP's single points, to correct its pressure), 6 runs (100 to 102 atoms): 3,066 to 5,199 s each on 16 vCPUs (AMD EPYC).", "r²SCAN+rVV10 relaxation in VASP, 6 runs (100 to 102 atoms): 812 to 3,931 s each on 16 vCPUs (AMD EPYC, Intel Xeon).", "r²SCAN response to a field in VASP, 4 runs (100 to 102 atoms): 1,469 to 4,983 s each on 16 vCPUs (AMD EPYC, Intel Xeon).", "r²SCAN+rVV10 force constants in VASP, 4 runs (100 to 102 atoms): 1,332 to 3,225 s each on 16 vCPUs (AMD EPYC, Intel Xeon).", "r²SCAN+rVV10 elastic constants in VASP, 6 runs (100 to 102 atoms): 2,034 to 4,809 s each on 16 vCPUs (AMD EPYC, Intel Xeon).", "HSE06 levels in VASP, 4 runs (100 to 102 atoms): 266 to 444 s each on 16 vCPUs (AMD EPYC, Intel Xeon).", "r²SCAN optical spectrum in VASP, 4 runs (100 to 102 atoms): 1,580 to 2,933 s each on 16 vCPUs (AMD EPYC, Intel Xeon)."]}